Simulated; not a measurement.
{"formula": "Eu4OI6", "space_group": "P6_3mc", "property": "magnetic ordering temperature, exchange couplings and magnons", "method": {"name": "r²SCAN+U (U = 5.4 eV on Eu) linear response, with a classical Monte Carlo", "program": "The DFT code and UppASD 6.0.2", "known_error": "It gave 0.5 to 2.9 times the measured one, and came within a quarter for none."}, "notes": ["The spins are turned slightly, with all the electrons free to relax, and the energy is mapped on E = −Σ J e·e over pairs of unit vectors, so a positive J favours parallel spins.", "The Curie–Weiss temperature is much rougher than an ordering temperature, and can have the wrong sign where couplings compete.", "A coupling's neighbours are the number of such pairs that an atom of its first site has, on average.", "With the same couplings, quantum spins S would have mean-field and Curie–Weiss temperatures (S + 1)/S times as large as these classical ones.", "The model leaves out the spins' dipolar energy, which matters where they order at a few kelvin.", "With a U the couplings and magnons may still be too strong. Classical spins order too low, which can hide that in the temperature.", "An element's sites are numbered as they come in the structure.", "The values leave out spin–orbit coupling.", "The remaining notes are on the crystal's structure and ground state.", "r²SCAN can make the volume of a compound of divalent Eu 5% too small.", "r²SCAN puts europium's filled 4f states too high, so the real gap may be much wider than r²SCAN's.", "With spin–orbit coupling a gap in r²SCAN+rVV10 is usually too narrow, so it needn't be nearer the real one than the gap without.", "r²SCAN+rVV10 can choose the wrong magnetic order, or give one to a crystal that really has none."], "caution": "The crystal's structure or ground state is in some doubt; see the notes after the results.", "values": {"curie_temperature_K": 7.3, "mean_field_temperature_K": 15, "curie_weiss_temperature_K": 15, "model_keeps_the_order": true, "magnon_bandwidth_meV": 1.9, "spin_wave_stiffness_meV_Å2": 1.8, "exchange_stiffness_pJ_per_m": 0.05, "mean_spins_with_what_they_induce_μB": {"Eu1": 7.0, "Eu2": 7.0}, "chief_couplings": [{"pair": "Eu1–Eu2", "distance_Å": 3.84, "neighbours": 3, "J_meV": 1.27}, {"pair": "Eu1–Eu2", "distance_Å": 5.29, "neighbours": 6, "J_meV": 0.11}, {"pair": "Eu1–Eu2", "distance_Å": 5.36, "neighbours": 3, "J_meV": 0.15}, {"pair": "Eu2–Eu2", "distance_Å": 3.94, "neighbours": 2, "J_meV": 0.65}, {"pair": "Eu2–Eu2", "distance_Å": 5.42, "neighbours": 4, "J_meV": 0.17}, {"pair": "Eu2–Eu2", "distance_Å": 6.71, "neighbours": 4, "J_meV": -0.07}]}, "structure": {"cell": {"a": 10.336, "c": 7.951}, "sites": [["Eu", "2b", "1/3", "2/3", 0], ["Eu", "6c", 0.2062, 0.7938, 0.3893], ["O", "2b", "1/3", "2/3", 0.2961], ["I", "6c", 0.1343, 0.8657, 0.0115], ["I", "6c", 0.465, 0.535, 0.6956]], "relaxed_in": "r²SCAN+rVV10", "starting_structure": "a measured one from the Crystallography Open Database"}, "ground_state": {"method": "r²SCAN+rVV10", "program": "dft", "energy_above_hull_meV_per_atom": 0, "magnetic_order": "ferromagnetic"}, "notes_on_the_results": {"notes": ["Europium's couplings are weak, so they can be sensitive to the PAW data, to the U, and to the orbitals on which that acts, which here are orthogonalised pseudo-atomic ones.", "In this calculation it is an insulator.", "All of one atom's couplings add up to: Eu1 +5.28, Eu2 +3.30 meV. The model fades them out between 7 and 14 Å, and each sum is of the faded ones, though the chief couplings are given whole.", "In the model this order is stable against every small turn, so no spiral, canting or other order lies lower.", "The magnons are from linear spin-wave theory without anisotropy. Their stiffness is the geometric mean of three principal values that run from 1.3 to 3.4 meV Å².", "The response is on a k-mesh of 36 points, with a smearing of 0.05 eV.", "The remaining notes are on the crystal's structure and ground state.", "The ground state's band edges weren't searched for again with spin–orbit coupling, so its gap with that may be too wide."]}, "run_times": {"this_property": ["r²SCAN+U single point (22 atoms, 36 k-points, spin-polarised, light settings): 91 s on 4 vCPUs (AMD EPYC).", "r²SCAN+U single point with exchange couplings (22 atoms, 36 k-points, spin-polarised): 21 min on 16 vCPUs (Intel Xeon).", "UppASD, classical Heisenberg Monte Carlo temperature scan with the model's ground state and spin waves (8 spins and 494 couplings per cell, supercells of some thousands of spins): 2.5 min on 2 vCPUs (AMD EPYC).", "Together these used 5.9 vCPU-hours."]}}